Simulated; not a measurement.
{"formula": "AuBrF6", "space_group": "P2_1", "property": "relaxed structure and formation energy", "method": {"name": "r²SCAN+rVV10", "program": "our DFT code", "known_error": "On crystals of molecules or chains in our tests, it missed measured formation enthalpies by 0.07 eV per atom and volumes by 3% on average; but in 131 F-rich crystals, r²SCAN+rVV10, mostly without a U, made every volume smaller than the measured one, by 6% on average. Its competing phases and elements may have used any of our builds. Put on one zero, their energies agreed within 0.13 meV per atom in nine of ten, but about one magnetic run in fifty ended in another state."}, "notes": ["The values with spin–orbit coupling rest on a further run, with no atom moved. All the others leave it out. In our tests on six compounds, our DFT code and VASP differed by 0.01 eV per atom on average in the coupling's effect on the formation energy.", "The hull is built from a list of measured and predicted phases of these elements, in the same method. Most of those were relaxed by a learned potential and then loosely by DFT, which in a few left the potential's cell as it was.", "In our tests the cohesive energies of 22 transition metals missed by 0.4 eV per atom on average, and a compound carries its elements' errors in proportion.", "A label such as F1 counts that element's sites, in the structure's order.", "The formation energy is relative to fcc Au, solid Br₂ and F₂ molecules.", "Our list of phases has no other structure of this formula, so none was compared.", "In our tests on compounds of Rh, Ir, Pd, Pt or Au with oxygen or a halogen, the gap in r²SCAN+rVV10 was typically 30 to 50% narrower than HSE06's, which may itself be too wide."], "structure": {"cell": {"a": 5.158, "b": 5.658, "c": 8.436, "beta": 99.61}, "sites": [["Au", "2a", 0.2521, 0, 0.4056], ["Br", "2a", 0.0317, 0.9854, 0.8312], ["F", "2a", 0.1743, 0.8181, 0.2033], ["F", "2a", 0.1994, 0.7143, 0.871], ["F", "2a", 0.2069, 0.7257, 0.5302], ["F", "2a", 0.3013, 0.2798, 0.2745], ["F", "2a", 0.3076, 0.1446, 0.9267], ["F", "2a", 0.3293, 0.1866, 0.596]], "relaxed_in": "r²SCAN+rVV10", "before_relaxation": {"source": "a calculated one from the Materials Project", "space_group": "P2_1", "cell": {"a": 5.232, "b": 5.702, "c": 8.576, "beta": 99.82}, "sites": [["Au", "2a", 0.2492, 0, 0.4057], ["Br", "2a", 0.0322, 0.9859, 0.8301], ["F", "2a", 0.1727, 0.8134, 0.2079], ["F", "2a", 0.2008, 0.718, 0.8741], ["F", "2a", 0.2096, 0.7291, 0.5322], ["F", "2a", 0.2926, 0.2762, 0.2724], ["F", "2a", 0.3028, 0.1483, 0.9244], ["F", "2a", 0.3258, 0.1903, 0.592]]}}, "values": {"formation_energy_eV_per_atom": -1.071, "energy_above_hull_meV_per_atom": 0, "cohesive_energy_eV_per_atom": 2.4, "band_gap_eV": 2.42, "gap_is_direct": true, "least_direct_gap_eV": 2.42, "density_g_per_cm3": 5.35, "volume_Å3_per_atom": 15.17, "magnetic_order": "none", "formation_energy_with_spin_orbit_eV_per_atom": -1.085, "band_gap_with_spin_orbit_eV": 2.38, "least_direct_gap_with_spin_orbit_eV": 2.42, "dimensions_of_bonding": 1, "is_polar": true, "nearest_neighbours_Å": {"Br–F": 1.76, "Au–F": 1.91}, "neighbours": {"Au": "4 F (2 at 1.91, 1 at 1.97 and 1 at 1.98 Å) [AuF₄ square]", "Br": "4 F (2 at 1.76 to 1.77 and 2 at 2.14 to 2.16 Å, the nearest two 91° apart)", "F1 and F4": "1 Au at 1.97 to 1.98 Å and 1 Br at 2.14 to 2.16 Å (Au–F–Br 120 to 127°)", "F2 and F5": "1 Br at 1.76 to 1.77 Å", "F3 and F6": "1 Au at 1.91 Å"}, "shortest_distances_of_other_pairs_Å": {"Au–Au": 3.96}, "lowest_mixture_of_other_formulas": [{"formula": "AuF3", "space_group": "P6_122", "share_of_atoms": 0.5, "formation_energy_eV_per_atom": -1.153, "structure_is_from": "the Materials Project"}, {"formula": "BrF3", "space_group": "Cmc2_1", "share_of_atoms": 0.5, "formation_energy_eV_per_atom": -0.96, "structure_is_from": "the Materials Project"}], "energy_above_that_mixture_meV_per_atom": -15}, "measured": ["Measured: volume 16.37 Å³/atom (diffraction)."], "notes_on_the_results": {"notes": ["DFT reaches this structure both by itself and after a learned potential has taken the relaxation's first steps. No distortion of lower symmetry was looked for, except any that an order of spins or orbitals brings, so the crystal may be unstable against one.", "Through its 4 F, Au shares corners with 2 Br. Through its 4 F, Br shares corners with 2 Au.", "The strongest bonds, judged by their lengths, form chains, and the shortest contact between those is F–F at 2.78 Å.", "No moments survive from a start with parallel spins.", "The band gap is direct, at the zone-boundary point k = (0, 0, 0.5). The valence bands are as high at a point near k = (0.18, 0.01, −0.54), to within 0.01 eV. Here k is in the reciprocal axes of the conventional cell."]}, "run_times": {"relaxation_and_ground_state": ["Our DFT code, r²SCAN+rVV10 single point, 3 runs (16 atoms): from 10 s (24 k-points) to 31 s (36 k-points, spin-polarised) on 4 vCPUs (AMD EPYC), summing to 71 s.", "Our DFT code, r²SCAN+rVV10 relaxation, 4 runs (16 atoms): from 12 s (24 k-points, 6 steps) to 24 s (24 k-points, 5 steps) on 16 vCPUs (AMD EPYC), summing to 72 s.", "Our DFT code, r²SCAN+rVV10 single point with band energies, 3 runs (16 atoms, 40 k-points): from 9 s (bands at 37 k-points) to 12 s (bands at 34 k-points) on 16 vCPUs (AMD EPYC), summing to 33 s.", "Our DFT code, r²SCAN+rVV10+SOC single point with band energies (16 atoms, 24 k-points, bands at 14 k-points): 16 s on 16 vCPUs (AMD EPYC).", "Together these used 37 vCPU-minutes."]}}